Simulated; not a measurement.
{"formula": "LiNbCl6", "space_group": "R-3", "property": "point defect", "of": {"defect": "Cl vacancy"}, "method": {"name": "r²SCAN+rVV10 supercell at one k-point, searched from several starting structures in PBEsol, corrected for its size, and set against HSE06's band edges", "program": "VASP 6.6.1, with our DFT code for the band edges and the permittivity, and pydefect 0.10.1 for the correction", "known_error": "Seven anion vacancies' levels were 0.6 eV from measured ones on average; formation energies were 0.5 eV off for Schottky and Frenkel pairs, nearly all in halides, and a like calculation of neutral oxygen vacancies was 0.8 eV off."}, "notes": ["Charges from +1 to −1 were calculated, in a supercell of 48 atoms whose images lie 10.9 Å apart. There, at one mean-value k-point, away from Γ, VASP relaxed six defect structures with PBEsol, and then, with r²SCAN+rVV10, the best at each charge that the defect held. A relaxation stops, often at its first step in the second functional, once it is predicted to gain under 4 meV more in the first or 8 meV in the second, and that gain is counted. One that runs out of steps may have up to 50 meV left. The size correction (after Kumagai and Oba) uses a static permittivity of 13.7 to 18.7 by axis.", "The remaining notes are on the crystal's structure and ground state.", "The gap of a halide in r²SCAN+rVV10 is typically 25 to 35% too narrow, by our tests."], "caution": "Some of these results are doubtful; see the notes after them.", "structure": {"cell": {"a": 6.137, "c": 16.871}, "sites": [["Li", "3a", 0, 0, 0], ["Nb", "3b", 0, 0, 0.5], ["Cl", "18f", 0, 0.3153, 0.5805]], "relaxed_in": "r²SCAN+rVV10", "starting_structure": "a calculated one from the Alexandria database"}, "values": {"host_band_gap_eV": 3.13, "stable_charges": [1, 0], "further_charges_may_be_stable": true, "transition_levels": [{"charges": "+1/0", "above_valence_band_eV": 2.31, "below_conduction_band_eV": 0.82, "kind": "electron localised at the defect"}], "formation_energy_with_fermi_level_at_valence_band_top_eV": {"+1": -1.62, "0": 0.69}, "formation_energy_with_fermi_level_in_mid_gap_eV": -0.06, "growth_for_these_energies": {"favours_the_defect": "most", "chemical_potentials_from_elements_at_0_K_eV": {"Cl": -1.38}, "in_equilibrium_with": ["the phases into which the crystal would decompose, in its place", "solid NbCl₅ from the Materials Project", "solid NbCl₄ from the Materials Project"]}, "opposite_growth": {"chemical_potentials_from_elements_at_0_K_eV": {"Cl": -1.2}, "in_equilibrium_with": ["the phases into which the crystal would decompose, in its place", "Cl₂ gas at 1000 K and 1 bar"], "adds_to_formation_energy_eV": 0.18}, "unpaired_electrons": {"+1": 0, "0": 1}, "capture_of_a_carrier": {"charge_before": 0, "captures": "hole", "zero_phonon_line_eV": 2.31, "relaxation_energy_eV": 0.55, "mean_phonon_energy_meV": 37, "huang_rhys_factor": 14.7, "classical_barrier_to_nonradiative_capture_eV": 1.43, "emission_peak_if_radiative_eV": 1.77, "emission_width_at_300_K_eV": 0.43}}, "ground_state": {"method": "r²SCAN+rVV10", "program": "our DFT code", "energy_above_hull_meV_per_atom": 21, "magnetic_order": "none"}, "notes_on_the_results": {"notes": ["The perfect crystal gains by a distortion that a defect or a carrier set off in another calculation, so it is probably unstable at 0 K, and these numbers are for the undistorted form.", "Aligned by the mean electrostatic potential, HSE06's valence-band top lies 0.51 eV below r²SCAN+rVV10's, and its conduction-band bottom 0.28 eV above r²SCAN+rVV10's, whose gap is 2.33 eV with the supercell's settings. Unless it is said below, a deep level stays put while those edges move, so its depth changes by that edge's shift.", "At the level (+1/0) the electron is localised on a single Nb (one with 5 Cl neighbours). Its energy is taken from the orbital that it fills, in the distorted cell with that orbital empty, since r²SCAN would spread it out, and moves with the conduction-band bottom from r²SCAN to HSE06. It isn't known whether the defect can turn negative, since no starting structure put a second electron into the first one's distortion.", "At a charge of +1, its nearest Nb (at first 2.36 Å away) moves about 0.45 Å outwards, and its nearest Li (at first 2.56 Å away) moves about 0.35 Å outwards. At a charge of 0 the defect has the localised electron. 79% of its orbital is on one Nb. The Nb's 5 bonds to Cl, of 2.23 to 2.33 Å, lengthen by between 0.01 and 0.06 Å. Farther out, four Li at 4.46 to 4.83 Å move most, by 0.17 to 0.21 Å inwards.", "These energies put the crystal 21 meV per atom above its competing phases of other formulas, which is within the functional's error, so it is taken as level with them, which narrows the chemical potentials' range or fixes them.", "At a charge of 0 the defect can capture a hole from the valence-band top, which frees 2.31 eV. The atoms then move, by 2.5 amu^½ Å in mass-weighted distance, and give 0.55 eV to phonons, so the emission peaks at 1.77 eV. Of that relaxation, 0.28 eV is the correction for the cell's size, mostly for the ions' polarisation beyond it. The motion and its forces are only those within the cell. By the forces that set off that motion, the phonons' mean energy is 37 meV, and so the Huang–Rhys factor is 15. That makes the band 0.33 eV wide at half its height in the cold, and 0.43 eV at 300 K. The two states' parabolas cross 1.4 eV up, which is the classical barrier to capture without light. Any error in HSE06's gap passes into these energies. Stiff modes rule the phonons' mean energy, so the Huang–Rhys factor is a lower bound. The hole is taken from its band's edge, though by this method it first traps itself in this crystal, by 0.72 eV, which would lower the zero-phonon line by as much. In our tests in GaN, this method's emission peaks were 0.15 to 0.9 eV too low.", "By this method an electron also traps itself in the perfect crystal, by 0.26 eV, so no more than the rest of its depth binds it to the defect.", "Cl₂ is taken as no richer than at 1000 K and 1 bar, and all else is at 0 K. With the Fermi level less than 1.62 eV above the valence-band top its energy is below zero, so it would form until it had pushed the Fermi level back.", "HSE06 often makes so wide a gap too narrow, by a few tenths of an eV or, in the widest, by over 2 eV, so levels may lie further from one edge or both than is given, and one just inside the true gap may be missed. The edges' error also passes into the formation energies of charged states, and of those with a shallow or localised carrier."]}, "run_times": {"this_property": ["Our DFT code, r²SCAN single point, 2 runs (8 atoms): 3 s (4×4×4 k-mesh) and 5 s (6×6×6 k-mesh) on 4 vCPUs (Intel Xeon).", "Our DFT code, r²SCAN single point with band energies, 4 runs (8 atoms): from 4 s (4×4×4 k-mesh, bands at 26 k-points) to 5 s (4×4×4 k-mesh, bands at 30 k-points) on 4 vCPUs (Intel Xeon), summing to 18 s.", "Our DFT code, HSE06 single point with band energies (8 atoms, 4×4×4 k-mesh, bands at 3 k-points): 22 s on 16 vCPUs (AMD EPYC).", "Our DFT code, r²SCAN DFPT Γ-point phonons, permittivity and Born charges with their ground state (8 atoms, 98 k-points, further k-points of its own for the field's response): 18 s on 16 vCPUs (AMD EPYC).", "pydefect, finite-size charge corrections, 8 runs: 2 to 3 s each on 4 vCPUs (Intel Xeon), summing to 19 s.", "Its runs, timed or not, include those on the perfect crystal, and any on an element, but not those behind its hull of competing phases."]}}